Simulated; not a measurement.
{"material": "monolayer Bi₂Te₃ on Ni(111)", "family": "contacts to monolayer semiconductors", "design": {"channel": "Bi2Te3", "contact": "Ni", "face": null}, "system": "monolayer Bi₂Te₃ on Ni(111)", "channel": "Bi₂Te₃", "contact": "Ni", "contact_structure": "fcc", "contact_face": "(111)", "method": "One unstrained sheet on a slab of the contact, relaxed in r²SCAN+rVV10 by our DFT code, with 0.1 eV of Gaussian smearing, from a structure that the learned potential PET-MAD had chosen and relaxed. The Fermi level and the electrostatic potential are from r²SCAN+rVV10 single points in our DFT code. The work of separation is from r²SCAN+rVV10 single points on the whole and its two parts, in our DFT code. The free sheet's HSE06 band edges, from our DFT code, with spin–orbit shifts from HSE06 runs with and without the coupling in our DFT code, are placed by the electrostatic potential at the sheet's innermost atoms. The values are the cells' weighted mean. The check against measurements used spin–orbit shifts from r²SCAN+rVV10 in VASP, and wasn't repeated with the shifts that are used here.", "check_against_measurements": {"summary": "Against published spectra of 18 monolayers on clean conductors (such as those of Bruix et al.), hole barriers were 0.20 eV off (root mean square, and 0.64 at worst), and the change from one channel to another 0.13 eV off, while three monolayer transistors' electron barriers (Xing et al. and Liu et al.) were 0.16 to 0.63 eV under the calculated ones. The change from one contact to another is much less sure: in those spectra it was 0.23 eV off, no better than predicting no change (0.20), and in devices, mostly of thicker flakes that were calculated as one sheet, it was 0.34 eV off against 0.42, a gain that rests on one laboratory's series, with only 5 of 14 large calculated changes measured at half their size or more. One more measured contact gave no result, as its relaxation didn't settle. A later comparison, with one spectrum each of MoSSe, WSSe, PtTe₂, phosphorene, arsenene and PbI₂ (such as that of Sakano et al.), was worse: their hole barriers were 0.38 eV off (0.73 for phosphorene), and a change of channel 0.41 eV, against 0.73 for predicting none. Beyond those, only the dichalcogenides of Mo and W, PtSe₂, InSe and GaSe were compared. The other properties, the metallic compounds and most of the other contacts weren't.", "properties": {"electron barrier": {"bar": "missed, with an error of 0.23 eV in a change of contact in spectra, against 0.20 for predicting no change, though it met the bar in devices and, over all the spectra, for a change of channel", "least_change_taken_as_resolved": "0.45 eV"}, "hole barrier": {"bar": "missed, with an error of 0.23 eV in a change of contact in spectra, against 0.20 for predicting no change, though it met the bar in devices and, over all the spectra, for a change of channel", "least_change_taken_as_resolved": "0.45 eV"}}, "failed": {"a barrier's change between two contacts, against spectra": "an error in a change of 0.23 eV, against a bar of 0.40 and 0.20 for predicting no change, though it beat that against devices"}}, "limits": "This is an ideal, clean and static contact to an undoped sheet, unlike a metal that is evaporated straight onto one. The free sheet's edges are moved rigidly, which leaves out the contact's screening of the gap and the mixing of their states. Barriers read from transistors can be far lower. Only pure Fe, Co and Ni have spin, and no charge density wave is looked for, though a contact's free top layer can relax into one. The sheet can shift one thin slab's work function by up to about 0.3 eV.", "caution": "Some of these results are doubtful; see the notes after them.", "definitions": "The electron barrier is the sheet's conduction edge less the Fermi level, and the hole barrier the Fermi level less its valence edge. The spacing is between the two facing planes of atoms. The work of separation parts the two without letting either relax.", "free_sheet": {"structure": "quintuple layer", "lattice_A": [4.372, 4.372], "ionisation_energy_eV": 5.577, "electron_affinity_eV": 5.139}, "values": {"electron_barrier_eV": -0.82, "hole_barrier_eV": 1.258, "work_function_of_slab_underside_eV": 5.026, "vacuum_level_change_on_adding_sheet_eV": -0.547, "rigid_work_of_separation_J_per_m2": 1.421, "spacing_between_outer_planes_A": 2.195}, "cells": [{"contact_thickness": "5 planes", "contact_strains": [-0.0105, -0.0105], "area_A2": 66.22, "weight": 0.5, "values": {"electron_barrier_eV": -0.826, "hole_barrier_eV": 1.264, "work_function_of_slab_underside_eV": 5.02, "vacuum_level_change_on_adding_sheet_eV": -0.547, "rigid_work_of_separation_J_per_m2": 1.399, "spacing_between_outer_planes_A": 2.199}, "largest_force_eV_per_A": 0.01, "structure_from_learned_potential": {"cell_A": [[8.744, 0.0, 0.0], [-4.372, 7.573, 0.0], [0.0, 0.0, 31.823]], "symbols": ["Bi", "Bi", "Te", "Te", "Te", "Bi", "Bi", "Te", "Te", "Te", "Bi", "Bi", "Te", "Te", "Te", "Bi", "Bi", "Te", "Te", "Te", "Ni", "Ni", "Ni", "Ni", "Ni", "Ni", "Ni", "Ni", "Ni", "Ni", "Ni", "Ni", "Ni", "Ni", "Ni", "Ni", "Ni", "Ni", "Ni", "Ni", "Ni", "Ni", "Ni", "Ni", "Ni", "Ni", "Ni", "Ni", "Ni", "Ni", "Ni", "Ni", "Ni", "Ni", "Ni", "Ni", "Ni", "Ni", "Ni", "Ni", "Ni", "Ni", "Ni", "Ni", "Ni", "Ni", "Ni", "Ni", "Ni", "Ni", "Ni", "Ni", "Ni", "Ni", "Ni", "Ni", "Ni", "Ni", "Ni", "Ni", "Ni", "Ni", "Ni", "Ni", "Ni"], "positions_A": [[3.369, 6.613, 23.136], [3.568, 9.152, 18.939], [5.574, 7.766, 20.985], [3.358, 6.602, 17.137], [3.317, 9.153, 24.821], [1.152, 10.438, 23.082], [1.106, 12.719, 18.934], [3.366, 11.657, 20.989], [1.239, 10.086, 17.143], [1.216, 12.959, 24.822], [7.792, 6.614, 23.084], [7.738, 9.126, 19.092], [10.006, 7.944, 20.982], [7.437, 6.702, 17.141], [7.739, 9.136, 24.817], [5.536, 10.35, 23.083], [5.422, 13.068, 18.938], [7.633, 11.695, 20.98], [5.775, 10.592, 17.142], [5.564, 12.876, 24.823], [0.007, 0.005, 15.007], [2.36, 0.582, 15.023], [0.635, 2.298, 14.959], [-1.008, 4.078, 14.979], [-2.682, 5.828, 15.018], [4.706, 1.172, 15.021], [3.023, 2.91, 15.022], [1.343, 4.651, 15.019], [-0.29, 6.392, 14.96], [7.056, 1.754, 15.017], [5.372, 3.544, 14.961], [3.7, 5.234, 15.004], [2.01, 6.994, 15.005], [3.363, 6.602, 12.994], [-3.027, 7.184, 12.994], [-0.336, 1.359, 12.994], [6.726, 3.107, 12.994], [5.045, 4.854, 12.994], [3.699, 0.194, 12.994], [2.018, 1.942, 12.994], [0.336, 3.689, 12.994], [-1.345, 5.437, 12.994], [6.054, 0.777, 12.994], [4.372, 2.524, 12.994], [2.69, 4.272, 12.994], [1.009, 6.019, 12.994], [2.354, 5.631, 10.985], [4.708, 6.213, 10.985], [7.399, 0.388, 10.985], [5.717, 2.136, 10.985], [4.036, 3.883, 10.985], [-1.682, 6.796, 10.985], [1.009, 0.971, 10.985], [-0.673, 2.718, 10.985], [-2.354, 4.466, 10.985], [0.673, 7.378, 10.985], [3.363, 1.553, 10.985], [1.682, 3.301, 10.985], [0.0, 5.048, 10.985], [1.345, 4.66, 8.986], [3.699, 5.243, 8.986], [2.018, 6.99, 8.986], [4.708, 1.165, 8.986], [3.027, 2.913, 8.986], [-2.69, 5.825, 8.986], [0.0, 0.0, 8.986], [7.063, 1.748, 8.986], [5.381, 3.495, 8.986], [-0.336, 6.408, 8.986], [2.354, 0.582, 8.986], [0.673, 2.33, 8.986], [-1.009, 4.078, 8.986], [0.336, 3.689, 7.0], [2.69, 4.272, 7.0], [1.009, 6.019, 7.0], [3.699, 0.194, 7.0], [2.018, 1.942, 7.0], [5.045, 4.854, 7.0], [3.363, 6.602, 7.0], [6.054, 0.777, 7.0], [4.372, 2.524, 7.0], [-1.345, 5.437, 7.0], [-3.027, 7.184, 7.0], [-0.336, 1.359, 7.0], [6.726, 3.107, 7.0]]}, "structure_after_dft": {"cell_A": [[8.744, 0.0, 0.0], [-4.372, 7.573, 0.0], [0.0, 0.0, 31.823]], "symbols": ["Bi", "Bi", "Te", "Te", "Te", "Bi", "Bi", "Te", "Te", "Te", "Bi", "Bi", "Te", "Te", "Te", "Bi", "Bi", "Te", "Te", "Te", "Ni", "Ni", "Ni", "Ni", "Ni", "Ni", "Ni", "Ni", "Ni", "Ni", "Ni", "Ni", "Ni", "Ni", "Ni", "Ni", "Ni", "Ni", "Ni", "Ni", "Ni", "Ni", "Ni", "Ni", "Ni", "Ni", "Ni", "Ni", "Ni", "Ni", "Ni", "Ni", "Ni", "Ni", "Ni", "Ni", "Ni", "Ni", "Ni", "Ni", "Ni", "Ni", "Ni", "Ni", "Ni", "Ni", "Ni", "Ni", "Ni", "Ni", "Ni", "Ni", "Ni", "Ni", "Ni", "Ni", "Ni", "Ni", "Ni", "Ni", "Ni", "Ni", "Ni", "Ni", "Ni"], "positions_A": [[3.364, 6.606, 23.213], [3.57, 9.156, 18.987], [5.563, 7.783, 21.069], [3.364, 6.604, 17.176], [3.324, 9.15, 24.876], [1.148, 10.442, 23.131], [1.099, 12.723, 18.987], [3.364, 11.654, 21.05], [1.239, 10.11, 17.2], [1.216, 12.941, 24.876], [7.795, 6.606, 23.131], [7.736, 9.13, 19.174], [9.989, 7.921, 21.07], [7.463, 6.693, 17.2], [7.736, 9.13, 24.854], [5.522, 10.341, 23.131], [5.423, 13.08, 18.987], [7.656, 11.685, 21.069], [5.762, 10.584, 17.2], [5.552, 12.872, 24.876], [0.0, 0.007, 14.998], [2.358, 0.58, 15.008], [0.651, 2.307, 14.974], [-1.009, 4.078, 14.968], [-2.684, 5.827, 15.008], [4.71, 1.17, 15.008], [3.023, 2.912, 15.008], [1.344, 4.654, 15.008], [-0.305, 6.4, 14.974], [7.058, 1.752, 15.008], [5.372, 3.526, 14.974], [3.705, 5.239, 14.998], [2.012, 6.987, 14.998], [3.363, 6.602, 12.988], [-3.027, 7.184, 12.988], [-0.336, 1.359, 12.988], [6.726, 3.107, 12.988], [5.045, 4.854, 12.988], [3.699, 0.194, 12.988], [2.018, 1.942, 12.988], [0.336, 3.689, 12.988], [-1.345, 5.437, 12.988], [6.054, 0.777, 12.988], [4.372, 2.524, 12.988], [2.69, 4.272, 12.988], [1.009, 6.019, 12.988], [2.354, 5.631, 10.975], [4.708, 6.213, 10.975], [7.399, 0.388, 10.975], [5.717, 2.136, 10.975], [4.036, 3.883, 10.975], [-1.682, 6.796, 10.975], [1.009, 0.971, 10.975], [-0.673, 2.718, 10.975], [-2.354, 4.466, 10.975], [0.673, 7.378, 10.975], [3.363, 1.553, 10.975], [1.682, 3.301, 10.975], [0.0, 5.048, 10.975], [1.345, 4.66, 8.962], [3.699, 5.243, 8.962], [2.018, 6.99, 8.962], [4.708, 1.165, 8.962], [3.027, 2.913, 8.962], [-2.69, 5.825, 8.962], [0.0, 0.0, 8.962], [7.063, 1.748, 8.962], [5.381, 3.495, 8.962], [-0.336, 6.408, 8.962], [2.354, 0.582, 8.962], [0.673, 2.33, 8.962], [-1.009, 4.078, 8.962], [0.336, 3.689, 6.966], [2.69, 4.272, 6.966], [1.009, 6.019, 6.966], [3.699, 0.194, 6.966], [2.018, 1.942, 6.966], [5.045, 4.854, 6.966], [3.363, 6.602, 6.966], [6.054, 0.777, 6.966], [4.372, 2.524, 6.966], [-1.345, 5.437, 6.966], [-3.027, 7.184, 6.966], [-0.336, 1.359, 6.966], [6.726, 3.107, 6.966]]}}, {"contact_thickness": "6 planes", "contact_strains": [-0.0105, -0.0105], "area_A2": 66.22, "weight": 0.5, "values": {"electron_barrier_eV": -0.815, "hole_barrier_eV": 1.252, "work_function_of_slab_underside_eV": 5.033, "vacuum_level_change_on_adding_sheet_eV": -0.546, "rigid_work_of_separation_J_per_m2": 1.444, "spacing_between_outer_planes_A": 2.19}, "largest_force_eV_per_A": 0.009, "structure_from_learned_potential": {"cell_A": [[8.744, 0.0, 0.0], [-4.372, 7.573, 0.0], [0.0, 0.0, 33.829]], "symbols": ["Bi", "Bi", "Te", "Te", "Te", "Bi", "Bi", "Te", "Te", "Te", "Bi", "Bi", "Te", "Te", "Te", "Bi", "Bi", "Te", "Te", "Te", "Ni", "Ni", "Ni", "Ni", "Ni", "Ni", "Ni", "Ni", "Ni", "Ni", "Ni", "Ni", "Ni", "Ni", "Ni", "Ni", "Ni", "Ni", "Ni", "Ni", "Ni", "Ni", "Ni", "Ni", "Ni", "Ni", "Ni", "Ni", "Ni", "Ni", "Ni", "Ni", "Ni", "Ni", "Ni", "Ni", "Ni", "Ni", "Ni", "Ni", "Ni", "Ni", "Ni", "Ni", "Ni", "Ni", "Ni", "Ni", "Ni", "Ni", "Ni", "Ni", "Ni", "Ni", "Ni", "Ni", "Ni", "Ni", "Ni", "Ni", "Ni", "Ni", "Ni", "Ni", "Ni", "Ni", "Ni", "Ni", "Ni", "Ni", "Ni", "Ni", "Ni", "Ni", "Ni", "Ni", "Ni", "Ni"], "positions_A": [[0.481, 0.432, 25.09], [0.381, 3.164, 20.944], [2.585, 1.782, 22.991], [0.736, 0.688, 19.149], [0.511, 2.956, 26.828], [-1.633, 4.272, 25.093], [-1.675, 6.791, 21.099], [0.586, 5.603, 22.989], [-1.979, 4.368, 19.149], [-1.686, 6.797, 26.823], [4.847, 0.521, 25.09], [4.809, 2.816, 20.952], [7.065, 1.748, 22.996], [4.94, 0.184, 19.152], [4.904, 3.04, 26.829], [2.686, 4.264, 25.137], [2.901, 6.821, 20.94], [4.898, 5.428, 22.992], [2.69, 4.268, 19.144], [2.636, 6.804, 26.828], [-0.039, -0.031, 16.967], [2.35, 0.579, 17.029], [0.67, 2.321, 17.027], [-0.963, 4.062, 16.968], [-2.685, 5.825, 17.03], [4.699, 1.213, 16.969], [3.027, 2.904, 17.012], [1.337, 4.664, 17.014], [-0.338, 6.414, 17.029], [7.063, 1.748, 16.987], [5.388, 3.498, 17.025], [3.706, 5.248, 17.013], [2.011, 6.997, 17.024], [3.363, 6.602, 15.002], [-3.027, 7.184, 15.002], [-0.336, 1.359, 15.002], [6.726, 3.107, 15.002], [5.045, 4.854, 15.002], [3.699, 0.194, 15.002], [2.018, 1.942, 15.002], [0.336, 3.689, 15.002], [-1.345, 5.437, 15.002], [6.054, 0.777, 15.002], [4.372, 2.524, 15.002], [2.69, 4.272, 15.002], [1.009, 6.019, 15.002], [2.354, 5.631, 12.995], [4.708, 6.213, 12.995], [7.399, 0.388, 12.995], [5.717, 2.136, 12.995], [4.036, 3.883, 12.995], [-1.682, 6.796, 12.995], [1.009, 0.971, 12.995], [-0.673, 2.718, 12.995], [-2.354, 4.466, 12.995], [0.673, 7.378, 12.995], [3.363, 1.553, 12.995], [1.682, 3.301, 12.995], [0.0, 5.048, 12.995], [1.345, 4.66, 10.985], [3.699, 5.243, 10.985], [2.018, 6.99, 10.985], [4.708, 1.165, 10.985], [3.027, 2.913, 10.985], [-2.69, 5.825, 10.985], [0.0, 0.0, 10.985], [7.063, 1.748, 10.985], [5.381, 3.495, 10.985], [-0.336, 6.408, 10.985], [2.354, 0.582, 10.985], [0.673, 2.33, 10.985], [-1.009, 4.078, 10.985], [0.336, 3.689, 8.986], [2.69, 4.272, 8.986], [1.009, 6.019, 8.986], [3.699, 0.194, 8.986], [2.018, 1.942, 8.986], [5.045, 4.854, 8.986], [3.363, 6.602, 8.986], [6.054, 0.777, 8.986], [4.372, 2.524, 8.986], [-1.345, 5.437, 8.986], [-3.027, 7.184, 8.986], [-0.336, 1.359, 8.986], [6.726, 3.107, 8.986], [-0.673, 2.718, 7.0], [1.682, 3.301, 7.0], [0.0, 5.048, 7.0], [-1.682, 6.796, 7.0], [1.009, 0.971, 7.0], [4.036, 3.883, 7.0], [2.354, 5.631, 7.0], [0.673, 7.378, 7.0], [3.363, 1.553, 7.0], [-2.354, 4.466, 7.0], [4.708, 6.213, 7.0], [7.399, 0.388, 7.0], [5.717, 2.136, 7.0]]}, "structure_after_dft": {"cell_A": [[8.744, 0.0, 0.0], [-4.372, 7.573, 0.0], [0.0, 0.0, 33.829]], "symbols": ["Bi", "Bi", "Te", "Te", "Te", "Bi", "Bi", "Te", "Te", "Te", "Bi", "Bi", "Te", "Te", "Te", "Bi", "Bi", "Te", "Te", "Te", "Ni", "Ni", "Ni", "Ni", "Ni", "Ni", "Ni", "Ni", "Ni", "Ni", "Ni", "Ni", "Ni", "Ni", "Ni", "Ni", "Ni", "Ni", "Ni", "Ni", "Ni", "Ni", "Ni", "Ni", "Ni", "Ni", "Ni", "Ni", "Ni", "Ni", "Ni", "Ni", "Ni", "Ni", "Ni", "Ni", "Ni", "Ni", "Ni", "Ni", "Ni", "Ni", "Ni", "Ni", "Ni", "Ni", "Ni", "Ni", "Ni", "Ni", "Ni", "Ni", "Ni", "Ni", "Ni", "Ni", "Ni", "Ni", "Ni", "Ni", "Ni", "Ni", "Ni", "Ni", "Ni", "Ni", "Ni", "Ni", "Ni", "Ni", "Ni", "Ni", "Ni", "Ni", "Ni", "Ni", "Ni", "Ni"], "positions_A": [[0.474, 0.43, 25.132], [0.373, 3.177, 20.986], [2.609, 1.776, 23.07], [0.725, 0.682, 19.201], [0.506, 2.964, 26.875], [-1.624, 4.27, 25.131], [-1.682, 6.793, 21.174], [0.57, 5.585, 23.07], [-1.965, 4.36, 19.201], [-1.683, 6.793, 26.852], [4.845, 0.533, 25.131], [4.794, 2.808, 20.987], [7.061, 1.745, 23.046], [4.938, 0.193, 19.2], [4.911, 3.031, 26.876], [2.689, 4.269, 25.208], [2.903, 6.823, 20.986], [4.888, 5.447, 23.069], [2.69, 4.27, 19.181], [2.65, 6.811, 26.876], [-0.022, -0.024, 16.984], [2.35, 0.581, 17.02], [0.671, 2.325, 17.018], [-0.977, 4.07, 16.984], [-2.688, 5.822, 17.02], [4.699, 1.196, 16.984], [3.032, 2.909, 17.01], [1.339, 4.657, 17.01], [-0.336, 6.411, 17.02], [7.063, 1.748, 16.979], [5.386, 3.496, 17.018], [3.7, 5.249, 17.01], [2.014, 6.994, 17.018], [3.363, 6.602, 15.0], [-3.027, 7.184, 15.0], [-0.336, 1.359, 15.0], [6.726, 3.107, 15.0], [5.045, 4.854, 15.0], [3.699, 0.194, 15.0], [2.018, 1.942, 15.0], [0.336, 3.689, 15.0], [-1.345, 5.437, 15.0], [6.054, 0.777, 15.0], [4.372, 2.524, 15.0], [2.69, 4.272, 15.0], [1.009, 6.019, 15.0], [2.354, 5.631, 12.99], [4.708, 6.213, 12.99], [7.399, 0.388, 12.99], [5.717, 2.136, 12.99], [4.036, 3.883, 12.99], [-1.682, 6.796, 12.99], [1.009, 0.971, 12.99], [-0.673, 2.718, 12.99], [-2.354, 4.466, 12.99], [0.673, 7.378, 12.99], [3.363, 1.553, 12.99], [1.682, 3.301, 12.99], [0.0, 5.048, 12.99], [1.345, 4.66, 10.975], [3.699, 5.243, 10.975], [2.018, 6.99, 10.975], [4.708, 1.165, 10.975], [3.027, 2.913, 10.975], [-2.69, 5.825, 10.975], [0.0, 0.0, 10.975], [7.063, 1.748, 10.975], [5.381, 3.495, 10.975], [-0.336, 6.408, 10.975], [2.354, 0.582, 10.975], [0.673, 2.33, 10.975], [-1.009, 4.078, 10.975], [0.336, 3.689, 8.964], [2.69, 4.272, 8.964], [1.009, 6.019, 8.964], [3.699, 0.194, 8.964], [2.018, 1.942, 8.964], [5.045, 4.854, 8.964], [3.363, 6.602, 8.964], [6.054, 0.777, 8.964], [4.372, 2.524, 8.964], [-1.345, 5.437, 8.964], [-3.027, 7.184, 8.964], [-0.336, 1.359, 8.964], [6.726, 3.107, 8.964], [-0.673, 2.718, 6.97], [1.682, 3.301, 6.97], [0.0, 5.048, 6.97], [-1.682, 6.796, 6.97], [1.009, 0.971, 6.97], [4.036, 3.883, 6.97], [2.354, 5.631, 6.97], [0.673, 7.378, 6.97], [3.363, 1.553, 6.97], [-2.354, 4.466, 6.97], [4.708, 6.213, 6.97], [7.399, 0.388, 6.97], [5.717, 2.136, 6.97]]}}], "notes_on_the_results": {"notes": ["in the slab's own method the sheet's conduction edge lies at −0.03 eV from the Fermi level, so with 0.1 eV of smearing electrons enter that band and hold the Fermi level there; the electron barrier uses HSE06's edge with its spin–orbit shift, which lies at −0.79 eV from that one", "a negative electron barrier means that there is none, and its size is overstated, by up to 0.79 eV, since in the slab's own method, which has no spin–orbit coupling, that band begins to fill so much later", "the sheet is chemically bound, by over 1 J/m², so mixed states may lie in its gap, and the barriers only say where the free sheet's edges would lie"]}, "run_times": ["starting structure from the learned potential PET-MAD, 2 runs (85 to 98 atoms): 75 to 96 s each on 16 vCPUs (AMD EPYC).", "r²SCAN+rVV10 relaxation in our DFT code, 2 runs (85 to 98 atoms): 2,530 to 4,378 s each on 60 vCPUs (Intel Xeon).", "r²SCAN+rVV10 single point in our DFT code, 2 runs (85 to 98 atoms): 4,306 to 16,688 s each on 60 vCPUs (Intel Xeon).", "r²SCAN+rVV10 single points on the whole and its two parts in our DFT code, 2 runs (85 to 98 atoms): 2,410 to 2,529 s each on 60 vCPUs (AMD EPYC, Intel Xeon).", "HSE06 run on the free sheet of Bi₂Te₃ for its spin–orbit shifts, without the coupling, started from r²SCAN, in our DFT code (5 atoms): 61 s on 16 vCPUs (Intel Xeon).", "HSE06 run on the free sheet of Bi₂Te₃ for its spin–orbit shifts, with the coupling, started from r²SCAN, in our DFT code (5 atoms): 1,877 s on 16 vCPUs (Intel Xeon)."]}